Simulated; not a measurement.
{"formula": "MgAgSb", "space_group": "I-4c2", "property": "point defect", "of": {"defect": "Nd on Ag's site", "site": ["Ag", "4a", 0, 0, 0.25]}, "method": {"name": "HSE06 supercell at one k-point, with the atoms held where r²SCAN left them after a search in PBEsol, and corrected for its size, with the 4f electrons of Nd held in the core, as many as Nd³⁺ has", "program": "VASP 6.6.1, with our DFT code for the band gap and the permittivities, and pydefect 0.10.1 for the correction", "known_error": "This sort of defect wasn't checked systematically, but donors' levels deeper than 0.1 eV were 0.3 eV from measured ones on average, and anion vacancies' 0.5 eV; any level at which the 4f shell of Nd gains or loses an electron is missing, and so is any charge that needs one."}, "notes": ["Charges from +2 to 0 were calculated, in a supercell of 96 atoms whose images lie 13.0 Å apart. There, at one mean-value k-point, away from Γ, VASP relaxed twelve defect structures with PBEsol, and then, with r²SCAN, the best at each charge that the defect held. A relaxation stops, often at its first step in the second functional, once it is predicted to gain under 4 meV more in the first or 8 meV in the second, and that gain is counted. One that runs out of steps may have up to 50 meV left. The size correction (after Kumagai and Oba) uses a static permittivity of 31 to 32 by axis. Of three sites it is on the one that is lowest at a charge of +2, by 0.72 and 1.03 eV in PBEsol. Its other charges were started only there, and on another site its levels may differ.", "VASP then ran HSE06 on three of the defect's structures and on the perfect cell, with the atoms held. Those are the states that were stable in r²SCAN or might become so, and the hybrid hasn't tested any other charge. The valence-band top is the perfect cell's highest level, moved by r²SCAN's step from its k-point to the true top, and the gap of 0.3 eV is HSE06's by our DFT code. These values leave out spin–orbit coupling, which hardly changes the ground state's gap.", "Only the nearest neighbours are listed, so longer bonds may be left out."], "caution": "Some of these results are doubtful; see the notes after them.", "structure": {"cell": {"a": 9.221, "c": 12.653}, "sites": [["Mg", "16i", 0.0276, 0.2809, 0.1133], ["Ag", "4a", 0, 0, 0.25], ["Ag", "4b", 0, 0, 0], ["Ag", "8e", 0.2801, 0.2801, 0.25], ["Sb", "16i", 0.0267, 0.2661, 0.3832]], "relaxed_in": "r²SCAN", "starting_structure": "a measured one from the Crystallography Open Database"}, "values": {"host_band_gap_eV": 0.3, "stable_charges": [2, 1, 0], "further_charges_may_be_stable": true, "transition_levels": [{"charges": "+2/+1", "above_valence_band_eV": null, "below_conduction_band_eV": null}, {"charges": "+1/0", "above_valence_band_eV": null, "below_conduction_band_eV": null}]}, "ground_state": {"method": "r²SCAN", "program": "our DFT code", "energy_above_hull_meV_per_atom": 23, "magnetic_order": "none"}, "notes_on_the_results": {"notes": ["A carrier that is widely spread in r²SCAN isn't shown to be localised in the hybrid. In so small a cell its exchange with itself and the size correction then make its level too deep, so that isn't settled.", "As the Fermi level rises through the gap, the defect's charge goes from +2 to +1, then 0. (+2/+1) isn't settled, and came out 0.25 eV above the valence-band top and 0.04 eV below the conduction-band bottom. (+1/0) isn't settled: at a charge of 0, a further electron may well be held like the one before it, but this method can't show by how much. It isn't known whether the defect can turn negative.", "Counting from the valence-band top, the study from r²SCAN's energies, in the same gap, has (+2/+1) at 0.21 eV; (+1/0) not settled.", "At a charge of +2, it has 4 Sb at 3.01 to 3.03 Å, 6 Ag at 3.13 to 3.52 Å and 4 Mg at 3.40 to 3.43 Å, where Ag had 5 Ag at 2.87 to 3.65 Å, 4 Sb at 2.99 Å and 4 Mg at 3.12 Å. At a charge of +1, with one unpaired electron, it has 4 Sb at 3.02 to 3.05 Å, 6 Ag at 3.15 to 3.48 Å and 4 Mg at 3.33 to 3.43 Å, where Ag had 5 Ag at 2.87 to 3.65 Å, 4 Sb at 2.99 Å and 4 Mg at 3.12 Å.", "The 4f electrons of Nd are held in the core, so any band edge, level or trapping that they would bring is left out. That near the valence-band top, and at so high a charge, (+2/+1) may not lie in the gap at all, given the error of the correction for the cell's size.", "These further numbers aren't settled. By HSE06's own states, at +2, +1 and 0, (+1/0) lies 0.06 eV inside the conduction band. The energy of so spread an electron depends on the cell. At its one k-point, the perfect crystal's lowest empty level lies 0.37 eV above the conduction-band bottom, and the electron gains up to 0.06 eV by exchange with itself.", "Another form of this crystal is 3 meV per atom lower, so this one may be unstable to a distortion that this supercell can't hold.", "The remaining notes are on the crystal's structure and ground state.", "In r²SCAN, a gap as narrow as this crystal's is often half the real one, or less."]}, "run_times": {"this_property": ["Our DFT code, r²SCAN single point (24 atoms, 16 k-points): 24 s on 4 vCPUs (Intel Xeon).", "Our DFT code, HSE06 single point with band energies, 3 runs (24 atoms, 3×3×3 k-mesh): from 3.2 min (bands at 4 k-points) to 5.4 min (bands at 10 k-points) on 32 vCPUs (Intel Xeon), summing to 14 min.", "Our DFT code, r²SCAN single point with band energies (24 atoms, 75 k-points, bands at 4 k-points): 71 s on 4 vCPUs (Intel Xeon).", "Our DFT code, r²SCAN DFPT Γ-point phonons, permittivity and Born charges with their ground state (24 atoms, 75 k-points, 8×8×8 k-mesh for the density and further k-points of its own for the field's response): 21 min on 16 vCPUs (Intel Xeon).", "pydefect, finite-size charge corrections, 11 runs: 1 to 3 s each on 4 vCPUs (AMD EPYC), summing to 20 s.", "Its runs, timed or not, include those on the perfect crystal, and the semilocal search for the defect's structures."]}}